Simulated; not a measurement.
{"formula": "LiFeBr4", "space_group": "I-4", "property": "relaxed structure and formation energy", "method": {"name": "r²SCAN+U+rVV10 (U = 2.5 eV on Fe)", "program": "dft", "known_error": "On oxides and halides with a U in our tests, it missed measured formation enthalpies by 0.03 eV per atom and volumes by 2% on average. Its competing phases and elements may have used any of our builds. Put on one zero, their energies agreed within 0.13 meV per atom in nine of ten, but about one magnetic run in fifty ended in another state."}, "notes": ["A learned potential took the relaxation's first steps, and DFT finished it. No distortion of lower symmetry was looked for, except any that an order of spins or orbitals brings, so the crystal may be unstable against one.", "The hull is built from a list of measured and predicted phases of these elements, in the same method. Most of those were relaxed by a learned potential and then loosely by DFT, which in a few left the potential's cell as it was.", "The energies of the metals with a U, and of O₂, F₂ and Cl₂, each have a shift that is fitted to measured formation enthalpies.", "The formation energy is relative to bcc Li, Fe's fitted energy and solid Br₂.", "Its gap is called direct or indirect in the zone of the magnetic cell, which is twice as large as the crystal's primitive cell and folds its bands.", "In our tests on five chlorides and bromides, the gap in r²SCAN with a U was up to 1.5 eV too narrow.", "r²SCAN+U+rVV10 can choose the wrong magnetic order, or give one to a crystal that really has none."], "structure": {"cell": {"a": 5.712, "c": 10.882}, "sites": [["Li", "2a", 0, 0, 0], ["Fe", "2c", 0, 0.5, 0.25], ["Br", "8g", 0.2505, 0.2688, 0.1276]], "relaxed_in": "r²SCAN+U+rVV10 (U = 2.5 eV on Fe)", "before_relaxation": {"source": "a calculated one from the Open Quantum Materials Database", "space_group": "I-4", "cell": {"a": 6.148, "c": 10.84}, "sites": [["Li", "2a", 0, 0, 0], ["Fe", "2c", 0, 0.5, 0.25], ["Br", "8g", 0.2209, 0.2741, 0.1275]]}}, "values": {"formation_energy_eV_per_atom": -0.985, "energy_above_hull_meV_per_atom": 32, "band_gap_eV": 2.17, "gap_is_direct": false, "least_direct_gap_eV": 2.23, "density_g_per_cm3": 3.58, "volume_Å3_per_atom": 29.59, "magnetic_order": "antiferromagnetic", "kind_of_order_is_decided_in_this_method": true, "net_moment_μB_per_formula_unit": 0.0, "dimensions_of_bonding": 3, "is_polar": false, "nearest_neighbours_Å": {"Fe–Br": 2.36, "Li–Br": 2.52}, "neighbours": {"Li": "4 Br at 2.52 Å [LiBr₄ tetrahedron]", "Fe": "4 Br at 2.36 Å [FeBr₄ tetrahedron]", "Br": "1 Fe at 2.36 Å and 1 Li at 2.52 Å"}, "shortest_distances_of_other_pairs_Å": {"Li–Fe": 3.94}, "lowest_mixture_of_other_formulas": [{"formula": "FeBr3", "space_group": "R-3", "share_of_atoms": 0.667, "formation_energy_eV_per_atom": -0.658, "structure_is_from": "the Materials Project"}, {"formula": "LiBr", "space_group": "Fm-3m", "share_of_atoms": 0.333, "formation_energy_eV_per_atom": -1.736, "structure_is_from": "the Materials Project"}], "energy_above_that_mixture_meV_per_atom": 32}, "notes_on_the_results": {"notes": ["Through its 4 Br, Li shares corners with 4 Fe. Through its 4 Br, Fe shares corners with 4 Li.", "Another structure of this formula, one from the Materials Project in space group P2_1/c, lies 9 meV per atom below the crystal. That structure has a formation energy of −0.995 eV per atom and 28.0 Å³ per atom, and is listed with 24 atoms in its primitive cell. On its own mesh of k-points, that structure's gap is 2.1 eV in r²SCAN+U+rVV10 (a full calculation may find another magnetic order, and a gap that differs by about 1 eV).", "Occupations of the d shells' natural orbitals, out of 1 for each spin, with U = 2.5 eV on Fe: Fe, majority 1.00 × 5 and minority 0.28, 0.26 × 2, 0.13, 0.11."]}, "run_times": {"relaxation_and_ground_state": ["The learned potential PET-OMat, first guess at the structure, which DFT may not use (6 atoms): 7 s on 4 vCPUs (AMD EPYC).", "r²SCAN+U+rVV10 single point, 8 runs (spin-polarised): from 7 s to 22 s (both of those: 12 atoms, 32 k-points, light settings) on 4 vCPUs, summing to 1.7 min.", "r²SCAN+U+rVV10 single point, 5 runs (12 atoms, spin-polarised): from 7 s to 35 s (both of those: 128 k-points) on 16 vCPUs, summing to 71 s.", "r²SCAN+U+rVV10 relaxation (6 atoms, 4×4×4 k-mesh, spin-polarised, 7 steps): 13 s on 16 vCPUs (Intel Xeon).", "r²SCAN+U+rVV10 relaxation (6 atoms, 4×4×4 k-mesh, spin-polarised, 2 steps): 9 s on 4 vCPUs (AMD EPYC).", "r²SCAN+U+rVV10 single point (6 atoms, 4×4×4 k-mesh, light settings): 13 s on 4 vCPUs (Intel Xeon).", "r²SCAN+U+rVV10 single point with band energies, 3 runs (12 atoms, 128 k-points, spin-polarised): from 33 s (bands at 15 k-points) to 74 s (bands at 133 k-points) on 16 vCPUs (Intel Xeon), summing to 2.7 min.", "Together these used 74 vCPU-minutes."]}}